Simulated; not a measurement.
{"material": "amorphous Hf₀.₅Ti₀.₅O₁.₄₅N₀.₃₆ on GaN", "family": "amorphous insulators on GaN and silicon carbide", "design": {"channel": "GaN", "host": "Hf", "guest": "Ti", "share": 0.5, "nitrogen": 0.2}, "what": "one periodic stack of amorphous Hf₀.₅Ti₀.₅O₁.₄₅N₀.₃₆ and GaN(0001), with two interfaces", "formula": "Ga120Hf20Ti20H18N136O65", "method": "Quenched from the melt with the learned potential PET-MAD, and partly relaxed in r²SCAN with the channel's inner planes held. The barriers use this stack's line-up, HSE06 edges for the channel, and dielectric-dependent PBE0 edges for the vibrating glass. The channel is two mirrored halves, whose backs are capped with hydrogen and face each other across a gap.", "check_against_measurements": {"summary": "Barriers for holes were compared with 18 photoemission values from three groups, mostly of simple oxides on GaN. A change of insulator within one group's values was 0.63 eV off, against 1.03 eV for predicting no change, but among the metal oxides alone it was hardly better than predicting no change. Barriers for electrons failed the same check (1.6 eV off, no better than no change), and oxynitrides, the interface's own dipole and the other properties are unchecked.", "properties": {"barrier for holes": {"bar": "missed, with an error in a change of 0.63 eV, where 0.5 was allowed and predicting no change gives 1.03", "least_change_taken_as_resolved": "0.65 eV"}}, "failed": {"barrier for electrons": "an error in a change of 1.63 eV, against a bar of 0.50 and 1.60 for predicting no change"}}, "known_limit": "Against 12 measured cases on GaN and SiC, ten of this method's conduction edges were within about 0.8 eV, as often high as low. MgO's was about 3 eV too low, and that of an oxide of Al and Ti 1.5 eV too high. So a change in the barrier for electrons between insulators was no better than predicting none.", "caveats": ["By our own rule, a cell is partly crystallised if its cations' strongest Bragg peak is over half a perfect crystal's. Glassy ones have 0.15 to 0.4 of it, and some lie between.", "The hybrid's gaps of these glasses can miss those of real films by about 2 eV either way. Silica's is 9.9 eV against a measured 8.9 (Afanas'ev and Stesmans, 2000), and MgO's barriers on GaN are 2.3 eV for holes and 0.1 for electrons, against a measured 1.2 and 2.8 (Supardan and colleagues, 2019)."], "against_photoemission": "This very pair wasn't compared. In the check's HfO₂ on GaN, the barrier for holes is 0.31 eV above the median of 2 series of measurements (whose values span 1.3 eV). In the check's TiO₂ on GaN, the insulator's conduction edge over the channel's valence edge is 0.53 eV above one group's measured value, and the barrier for holes is 0.34 eV above one group's measured value. Nitrogen moves the valence edge, and this design may miss by another amount.", "quench_ps": 13.8, "partly_crystallised": false, "strongest_bragg_peak_of_the_cations": 0.279, "barriers_ev": {"electrons": 0.504, "holes": 0.348}, "r2scan_gap_at_one_k_point_ev": 1.92, "largest_force_left_ev_angstrom": 0.11, "structure_from_learned_potential": {"lattice_angstrom": [[9.567, 5.524, 0.0], [-9.567, 5.524, 0.0], [0.0, 0.0, 45.776]], "sites_fractional": [["Ga", 0.9972, 0.4983, 0.6122], ["Ga", 0.1681, 0.8306, 0.6148], ["Ga", 0.9994, 0.9963, 0.6102], ["Ga", 0.1622, 0.3289, 0.6118], ["Ga", 0.3321, 0.6638, 0.6093], ["Ga", 0.3301, 0.1691, 0.6153], ["Ga", 0.503, 0.5018, 0.6101], ["Ga", 0.6708, 0.8358, 0.6162], ["Ga", 0.4975, 0.0021, 0.6135], ["Ga", 0.6653, 0.3336, 0.6131], ["Ga", 0.8332, 0.6649, 0.6141], ["Ga", 0.8294, 0.1662, 0.611], ["N", 0.1642, 0.6654, 0.5987], ["N", 0.3301, 0.0011, 0.6002], ["N", 0.1666, 0.1653, 0.5982], ["N", 0.3298, 0.4947, 0.5977], ["N", 0.5022, 0.8362, 0.6002], ["N", 0.4977, 0.3294, 0.5988], ["N", 0.6721, 0.6728, 0.5987], ["N", 0.8326, 1.0, 0.5993], ["N", 0.6624, 0.1661, 0.5985], ["N", 0.831, 0.4975, 0.5987], ["N", 0.002, 0.8289, 0.5993], ["N", 0.9977, 0.3329, 0.5982], ["Ga", 0.1657, 0.6669, 0.556], ["Ga", 0.3325, 0.0003, 0.5571], ["Ga", 0.1677, 0.1668, 0.5559], ["Ga", 0.3326, 0.4986, 0.5554], ["Ga", 0.5018, 0.8349, 0.5567], ["Ga", 0.4994, 0.3318, 0.5563], ["Ga", 0.6685, 0.6686, 0.5564], ["Ga", 0.8325, 0.9993, 0.5563], ["Ga", 0.6656, 0.1669, 0.556], ["Ga", 0.8326, 0.4996, 0.5563], ["Ga", 0.0004, 0.8317, 0.5565], ["Ga", 1.0, 0.3336, 0.5558], ["N", 0.0, 0.5, 0.5422], ["N", 0.1667, 0.8333, 0.5422], ["N", 0.0, 0.0, 0.5422], ["N", 0.1667, 0.3333, 0.5422], ["N", 0.3333, 0.6667, 0.5422], ["N", 0.3333, 0.1667, 0.5422], ["N", 0.5, 0.5, 0.5422], ["N", 0.6667, 0.8333, 0.5422], ["N", 0.5, 0.0, 0.5422], ["N", 0.6667, 0.3333, 0.5422], ["N", 0.8333, 0.6667, 0.5422], ["N", 0.8333, 0.1667, 0.5422], ["Ga", 0.0, 0.5, 0.4995], ["Ga", 0.1667, 0.8333, 0.4995], ["Ga", 0.0, 0.0, 0.4995], ["Ga", 0.1667, 0.3333, 0.4995], ["Ga", 0.3333, 0.6667, 0.4995], ["Ga", 0.3333, 0.1667, 0.4995], ["Ga", 0.5, 0.5, 0.4995], ["Ga", 0.6667, 0.8333, 0.4995], ["Ga", 0.5, 0.0, 0.4995], ["Ga", 0.6667, 0.3333, 0.4995], ["Ga", 0.8333, 0.6667, 0.4995], ["Ga", 0.8333, 0.1667, 0.4995], ["N", 0.1667, 0.6667, 0.4855], ["N", 0.3333, 1.0, 0.4855], ["N", 0.1667, 0.1667, 0.4855], ["N", 0.3333, 0.5, 0.4855], ["N", 0.5, 0.8333, 0.4855], ["N", 0.5, 0.3333, 0.4855], ["N", 0.6667, 0.6667, 0.4855], ["N", 0.8333, 1.0, 0.4855], ["N", 0.6667, 0.1667, 0.4855], ["N", 0.8333, 0.5, 0.4855], ["N", 0.0, 0.8333, 0.4855], ["N", 1.0, 0.3333, 0.4855], ["Ga", 0.1667, 0.6667, 0.4427], ["Ga", 0.3333, 1.0, 0.4427], ["Ga", 0.1667, 0.1667, 0.4427], ["Ga", 0.3333, 0.5, 0.4427], ["Ga", 0.5, 0.8333, 0.4427], ["Ga", 0.5, 0.3333, 0.4427], ["Ga", 0.6667, 0.6667, 0.4427], ["Ga", 0.8333, 1.0, 0.4427], ["Ga", 0.6667, 0.1667, 0.4427], ["Ga", 0.8333, 0.5, 0.4427], ["Ga", 0.0, 0.8333, 0.4427], ["Ga", 1.0, 0.3333, 0.4427], ["N", 0.0, 0.5, 0.4287], ["N", 0.1667, 0.8333, 0.4287], ["N", 0.0, 0.0, 0.4287], ["N", 0.1667, 0.3333, 0.4287], ["N", 0.3333, 0.6667, 0.4287], ["N", 0.3333, 0.1667, 0.4287], ["N", 0.5, 0.5, 0.4287], ["N", 0.6667, 0.8333, 0.4287], ["N", 0.5, 0.0, 0.4287], ["N", 0.6667, 0.3333, 0.4287], ["N", 0.8333, 0.6667, 0.4287], ["N", 0.8333, 0.1667, 0.4287], ["Ga", 0.0, 0.5, 0.386], ["Ga", 0.1667, 0.8333, 0.386], ["Ga", 0.0, 0.0, 0.386], ["Ga", 0.1667, 0.3333, 0.386], ["Ga", 0.3333, 0.6667, 0.386], ["Ga", 0.3333, 0.1667, 0.386], ["Ga", 0.5, 0.5, 0.386], ["Ga", 0.6667, 0.8333, 0.386], ["Ga", 0.5, 0.0, 0.386], ["Ga", 0.6667, 0.3333, 0.386], ["Ga", 0.8333, 0.6667, 0.386], ["Ga", 0.8333, 0.1667, 0.386], ["N", 0.1667, 0.6667, 0.372], ["N", 0.3333, 1.0, 0.372], ["N", 0.1667, 0.1667, 0.372], ["N", 0.3333, 0.5, 0.372], ["N", 0.5, 0.8333, 0.372], ["N", 0.5, 0.3333, 0.372], ["N", 0.6667, 0.6667, 0.372], ["N", 0.8333, 1.0, 0.372], ["N", 0.6667, 0.1667, 0.372], ["N", 0.8333, 0.5, 0.372], ["N", 0.0, 0.8333, 0.372], ["N", 1.0, 0.3333, 0.372], ["H", 0.3333, 1.0, 0.3497], ["H", 0.1667, 0.1667, 0.3497], ["H", 0.3333, 0.5, 0.3497], ["H", 0.5, 0.8333, 0.3497], ["H", 0.6667, 0.6667, 0.3497], ["H", 0.6667, 0.1667, 0.3497], ["H", 0.8333, 0.5, 0.3497], ["H", 0.0, 0.8333, 0.3497], ["H", 1.0, 0.3333, 0.3497], ["Ga", 0.003, 0.503, 0.9991], ["Ga", 0.1692, 0.8327, 0.997], ["Ga", 0.0022, 0.0002, 0.9999], ["Ga", 0.1681, 0.3343, 0.0009], ["Ga", 0.3323, 0.6645, 0.0032], ["Ga", 0.3289, 0.1633, 0.9993], ["Ga", 0.499, 0.4975, 0.0025], ["Ga", 0.6639, 0.8314, 0.0004], ["Ga", 0.501, 0.0015, 0.9976], ["Ga", 0.6671, 0.3352, 0.0015], ["Ga", 0.8336, 0.6677, 0.0009], ["Ga", 0.8328, 0.1713, 0.0013], ["N", 0.1656, 0.6684, 0.0141], ["N", 0.334, 0.9985, 0.013], ["N", 0.1658, 0.1662, 0.0147], ["N", 0.3318, 0.4982, 0.016], ["N", 0.4989, 0.8364, 0.0141], ["N", 0.4979, 0.3289, 0.0145], ["N", 0.6668, 0.6665, 0.0149], ["N", 0.8334, 0.0008, 0.0128], ["N", 0.6651, 0.1665, 0.0141], ["N", 0.8348, 0.5009, 0.014], ["N", 0.0034, 0.8345, 0.0132], ["N", 0.0019, 0.3364, 0.0142], ["Ga", 0.1659, 0.6673, 0.0566], ["Ga", 0.3335, 0.9994, 0.0558], ["Ga", 0.167, 0.1666, 0.0569], ["Ga", 0.3328, 0.4993, 0.0578], ["Ga", 0.5002, 0.8348, 0.0567], ["Ga", 0.4993, 0.332, 0.0569], ["Ga", 0.6669, 0.6669, 0.0571], ["Ga", 0.8337, 0.0, 0.0563], ["Ga", 0.6657, 0.1659, 0.0568], ["Ga", 0.8339, 0.5002, 0.0567], ["Ga", 0.0015, 0.8339, 0.0562], ["Ga", 0.0008, 0.3344, 0.0568], ["N", 0.0, 0.5, 0.0707], ["N", 0.1667, 0.8333, 0.0707], ["N", 0.0, 0.0, 0.0707], ["N", 0.1667, 0.3333, 0.0707], ["N", 0.3333, 0.6667, 0.0707], ["N", 0.3333, 0.1667, 0.0707], ["N", 0.5, 0.5, 0.0707], ["N", 0.6667, 0.8333, 0.0707], ["N", 0.5, 0.0, 0.0707], ["N", 0.6667, 0.3333, 0.0707], ["N", 0.8333, 0.6667, 0.0707], ["N", 0.8333, 0.1667, 0.0707], ["Ga", 0.0, 0.5, 0.1135], ["Ga", 0.1667, 0.8333, 0.1135], ["Ga", 0.0, 0.0, 0.1135], ["Ga", 0.1667, 0.3333, 0.1135], ["Ga", 0.3333, 0.6667, 0.1135], ["Ga", 0.3333, 0.1667, 0.1135], ["Ga", 0.5, 0.5, 0.1135], ["Ga", 0.6667, 0.8333, 0.1135], ["Ga", 0.5, 0.0, 0.1135], ["Ga", 0.6667, 0.3333, 0.1135], ["Ga", 0.8333, 0.6667, 0.1135], ["Ga", 0.8333, 0.1667, 0.1135], ["N", 0.1667, 0.6667, 0.1275], ["N", 0.3333, 1.0, 0.1275], ["N", 0.1667, 0.1667, 0.1275], ["N", 0.3333, 0.5, 0.1275], ["N", 0.5, 0.8333, 0.1275], ["N", 0.5, 0.3333, 0.1275], ["N", 0.6667, 0.6667, 0.1275], ["N", 0.8333, 1.0, 0.1275], ["N", 0.6667, 0.1667, 0.1275], ["N", 0.8333, 0.5, 0.1275], ["N", 0.0, 0.8333, 0.1275], ["N", 1.0, 0.3333, 0.1275], ["Ga", 0.1667, 0.6667, 0.1702], ["Ga", 0.3333, 1.0, 0.1702], ["Ga", 0.1667, 0.1667, 0.1702], ["Ga", 0.3333, 0.5, 0.1702], ["Ga", 0.5, 0.8333, 0.1702], ["Ga", 0.5, 0.3333, 0.1702], ["Ga", 0.6667, 0.6667, 0.1702], ["Ga", 0.8333, 1.0, 0.1702], ["Ga", 0.6667, 0.1667, 0.1702], ["Ga", 0.8333, 0.5, 0.1702], ["Ga", 0.0, 0.8333, 0.1702], ["Ga", 1.0, 0.3333, 0.1702], ["N", 0.0, 0.5, 0.1842], ["N", 0.1667, 0.8333, 0.1842], ["N", 0.0, 0.0, 0.1842], ["N", 0.1667, 0.3333, 0.1842], ["N", 0.3333, 0.6667, 0.1842], ["N", 0.3333, 0.1667, 0.1842], ["N", 0.5, 0.5, 0.1842], ["N", 0.6667, 0.8333, 0.1842], ["N", 0.5, 0.0, 0.1842], ["N", 0.6667, 0.3333, 0.1842], ["N", 0.8333, 0.6667, 0.1842], ["N", 0.8333, 0.1667, 0.1842], ["Ga", 0.0, 0.5, 0.2269], ["Ga", 0.1667, 0.8333, 0.2269], ["Ga", 0.0, 0.0, 0.2269], ["Ga", 0.1667, 0.3333, 0.2269], ["Ga", 0.3333, 0.6667, 0.2269], ["Ga", 0.3333, 0.1667, 0.2269], ["Ga", 0.5, 0.5, 0.2269], ["Ga", 0.6667, 0.8333, 0.2269], ["Ga", 0.5, 0.0, 0.2269], ["Ga", 0.6667, 0.3333, 0.2269], ["Ga", 0.8333, 0.6667, 0.2269], ["Ga", 0.8333, 0.1667, 0.2269], ["N", 0.1667, 0.6667, 0.2409], ["N", 0.3333, 1.0, 0.2409], ["N", 0.1667, 0.1667, 0.2409], ["N", 0.3333, 0.5, 0.2409], ["N", 0.5, 0.8333, 0.2409], ["N", 0.5, 0.3333, 0.2409], ["N", 0.6667, 0.6667, 0.2409], ["N", 0.8333, 1.0, 0.2409], ["N", 0.6667, 0.1667, 0.2409], ["N", 0.8333, 0.5, 0.2409], ["N", 0.0, 0.8333, 0.2409], ["N", 1.0, 0.3333, 0.2409], ["H", 0.3333, 1.0, 0.2632], ["H", 0.1667, 0.1667, 0.2632], ["H", 0.3333, 0.5, 0.2632], ["H", 0.5, 0.8333, 0.2632], ["H", 0.6667, 0.6667, 0.2632], ["H", 0.6667, 0.1667, 0.2632], ["H", 0.8333, 0.5, 0.2632], ["H", 0.0, 0.8333, 0.2632], ["H", 1.0, 0.3333, 0.2632], ["O", 0.4961, 0.0418, 0.6541], ["O", 0.805, 0.5326, 0.8077], ["O", 0.0541, 0.644, 0.7015], ["Hf", 0.4895, 0.65, 0.6733], ["N", 0.3131, 0.151, 0.9576], ["N", 0.6428, 0.1808, 0.9078], ["Ti", 0.1106, 0.1174, 0.6732], ["Hf", 0.8472, 0.3755, 0.9338], ["N", 0.3447, 0.6986, 0.7052], ["Ti", 0.7464, 0.9138, 0.6945], ["Ti", 0.7664, 0.8865, 0.7656], ["N", 0.8041, 0.0132, 0.9122], ["Hf", 0.8861, 0.9435, 0.8813], ["Hf", 0.715, 0.1714, 0.7943], ["N", 0.1843, 0.8385, 0.9544], ["O", 0.4389, 0.6882, 0.8598], ["O", 0.0825, 0.0601, 0.8535], ["Hf", 0.5919, 0.1427, 0.8631], ["Ti", 0.1667, 0.7089, 0.7388], ["Ti", 0.5641, 0.553, 0.7329], ["N", 0.5132, 0.5085, 0.65], ["O", 0.7957, 0.4563, 0.7491], ["O", 0.9451, 0.1231, 0.6912], ["Hf", 0.505, 0.1948, 0.9372], ["O", 0.953, 0.8399, 0.9078], ["Hf", 0.0549, 0.9417, 0.7448], ["O", 0.6241, 0.8079, 0.9614], ["N", 0.8644, 0.925, 0.7317], ["O", 0.3423, 0.8004, 0.7612], ["O", 0.3176, 0.6364, 0.9631], ["O", 0.6277, 0.9944, 0.7003], ["Ti", 0.2075, 0.619, 0.8481], ["O", 0.6247, 0.7211, 0.7087], ["Hf", 0.5118, 0.5748, 0.8798], ["O", 0.8315, 0.0187, 0.8438], ["O", 0.2125, 0.0887, 0.7668], ["O", 0.2579, 0.0213, 0.9033], ["O", 0.5251, 0.189, 0.7015], ["O", 0.3188, 0.9153, 0.7178], ["O", 0.0022, 0.4912, 0.6534], ["O", 0.7155, 0.6599, 0.7603], ["O", 0.3074, 0.3768, 0.8626], ["O", 0.6341, 0.6447, 0.9164], ["O", 0.8314, 0.5212, 0.9114], ["O", 0.4287, 0.2994, 0.9089], ["Ti", 0.6205, 0.9932, 0.9187], ["Ti", 0.6543, 0.1657, 0.6787], ["Hf", 0.2777, 0.1739, 0.8767], ["N", 0.4113, 0.5366, 0.7553], ["O", 0.6036, 0.4996, 0.8559], ["O", 0.8323, 0.6757, 0.9611], ["Ti", 0.9181, 0.4446, 0.8266], ["O", 0.6647, 0.3404, 0.6551], ["Hf", 0.3154, 0.0029, 0.6795], ["O", 0.805, 0.1803, 0.6511], ["N", 0.4655, 0.4833, 0.9623], ["O", 0.5216, 0.0346, 0.9566], ["O", 0.8439, 0.2002, 0.9609], ["O", 0.9373, 0.9094, 0.7873], ["O", 0.5946, 0.2718, 0.7861], ["O", 0.1588, 0.3101, 0.9602], ["Hf", 0.9809, 0.0686, 0.8136], ["Ti", 0.3278, 0.3474, 0.9392], ["O", 0.0675, 0.6339, 0.8334], ["O", 0.9083, 0.3459, 0.7959], ["Ti", 0.9675, 0.2845, 0.6757], ["O", 0.4111, 0.3767, 0.8076], ["N", 0.2928, 0.5855, 0.8136], ["O", 0.5756, 0.9614, 0.878], ["O", 0.8564, 0.6446, 0.653], ["Hf", 0.3112, 0.2927, 0.7685], ["O", 0.3237, 0.6418, 0.6495], ["Ti", 0.2489, 0.4763, 0.7272], ["O", 0.0097, 0.9798, 0.6505], ["Ti", 0.4918, 0.6472, 0.9433], ["N", 0.0318, 0.7468, 0.7553], ["N", 0.7365, 0.3067, 0.8399], ["O", 0.823, 0.3151, 0.6959], ["Ti", 0.6282, 0.291, 0.7445], ["N", 0.0961, 0.4201, 0.8487], ["O", 0.448, 0.8127, 0.9214], ["Hf", 0.4975, 0.3622, 0.677], ["O", 0.1064, 0.2742, 0.6509], ["O", 0.0159, 0.0129, 0.9584], ["O", 0.5863, 0.0247, 0.8242], ["O", 0.1379, 0.2062, 0.9064], ["O", 0.1377, 0.2574, 0.8003], ["Ti", 0.8493, 0.612, 0.7705], ["O", 0.4878, 0.3485, 0.7443], ["Hf", 0.4294, 0.6956, 0.7807], ["Ti", 0.1862, 0.627, 0.677], ["O", 0.6721, 0.4878, 0.7032], ["O", 0.4447, 0.1927, 0.8518], ["O", 0.709, 0.7785, 0.8677], ["O", 0.1822, 0.2998, 0.7376], ["O", 0.1485, 0.0167, 0.7032], ["O", 0.6574, 0.1472, 0.7513], ["Hf", 0.5951, 0.383, 0.8238], ["O", 0.9772, 0.3225, 0.9126], ["O", 0.6704, 0.3363, 0.9599], ["O", 0.4124, 0.4681, 0.7015], ["O", 0.1815, 0.6094, 0.893], ["N", 0.6716, 0.8368, 0.6582], ["Ti", 0.1621, 0.9811, 0.9389], ["O", 0.8212, 0.0605, 0.7864], ["O", 0.587, 0.8534, 0.752], ["N", 0.3117, 0.1756, 0.6586], ["O", 0.0042, 0.5109, 0.9585], ["O", 0.1325, 0.4459, 0.6929], ["N", 0.3502, 0.5051, 0.9141], ["Hf", 0.1601, 0.4064, 0.8915], ["Ti", 0.4611, 0.8695, 0.7255], ["Hf", 0.8524, 0.5183, 0.6818], ["O", 0.606, 0.7785, 0.804], ["Hf", 0.2492, 0.7125, 0.9326], ["O", 0.1507, 0.5436, 0.749], ["Ti", 0.2471, 0.4083, 0.825], ["Hf", 0.6132, 0.8623, 0.8432], ["O", 0.2095, 0.8265, 0.6556], ["Ti", 0.815, 0.6687, 0.9235], ["Hf", 0.9719, 0.1552, 0.9378]]}, "structure_after_r2scan": {"lattice_angstrom": [[9.567, 5.524, 0.0], [-9.567, 5.524, 0.0], [0.0, 0.0, 45.776]], "sites_fractional": [["Ga", 0.9977, 0.4982, 0.6124], ["Ga", 0.1692, 0.831, 0.615], ["Ga", 0.9999, 0.996, 0.6106], ["Ga", 0.1623, 0.3288, 0.6119], ["Ga", 0.332, 0.6633, 0.6094], ["Ga", 0.3303, 0.1694, 0.615], ["Ga", 0.5037, 0.5019, 0.6104], ["Ga", 0.6708, 0.8354, 0.6162], ["Ga", 0.4979, 0.0021, 0.6132], ["Ga", 0.6658, 0.3336, 0.6133], ["Ga", 0.8335, 0.6646, 0.6144], ["Ga", 0.8297, 0.1663, 0.6112], ["N", 0.1646, 0.6653, 0.5988], ["N", 0.3305, 0.0011, 0.6], ["N", 0.1659, 0.165, 0.5982], ["N", 0.3303, 0.4946, 0.5978], ["N", 0.5021, 0.8356, 0.6001], ["N", 0.4987, 0.3299, 0.5987], ["N", 0.6728, 0.6729, 0.5987], ["N", 0.8333, 0.0001, 0.5994], ["N", 0.6632, 0.1665, 0.5984], ["N", 0.8317, 0.4977, 0.5989], ["N", 0.0023, 0.8288, 0.5995], ["N", 0.998, 0.3328, 0.5983], ["Ga", 0.1656, 0.667, 0.5561], ["Ga", 0.3325, 0.0004, 0.557], ["Ga", 0.1675, 0.1668, 0.5559], ["Ga", 0.3326, 0.4985, 0.5555], ["Ga", 0.5018, 0.8348, 0.5567], ["Ga", 0.4996, 0.3319, 0.5563], ["Ga", 0.6687, 0.6687, 0.5565], ["Ga", 0.8326, 0.9993, 0.5564], ["Ga", 0.6657, 0.167, 0.5561], ["Ga", 0.8327, 0.4997, 0.5564], ["Ga", 0.0004, 0.8316, 0.5567], ["Ga", 1.0, 0.3336, 0.5559], ["N", 0.0, 0.5, 0.5422], ["N", 0.1667, 0.8333, 0.5422], ["N", 0.0, 0.0, 0.5422], ["N", 0.1667, 0.3333, 0.5422], ["N", 0.3333, 0.6667, 0.5422], ["N", 0.3333, 0.1667, 0.5422], ["N", 0.5, 0.5, 0.5422], ["N", 0.6667, 0.8333, 0.5422], ["N", 0.5, 0.0, 0.5422], ["N", 0.6667, 0.3333, 0.5422], ["N", 0.8333, 0.6667, 0.5422], ["N", 0.8333, 0.1667, 0.5422], ["Ga", 0.0, 0.5, 0.4995], ["Ga", 0.1667, 0.8333, 0.4995], ["Ga", 0.0, 0.0, 0.4995], ["Ga", 0.1667, 0.3333, 0.4995], ["Ga", 0.3333, 0.6667, 0.4995], ["Ga", 0.3333, 0.1667, 0.4995], ["Ga", 0.5, 0.5, 0.4995], ["Ga", 0.6667, 0.8333, 0.4995], ["Ga", 0.5, 0.0, 0.4995], ["Ga", 0.6667, 0.3333, 0.4995], ["Ga", 0.8333, 0.6667, 0.4995], ["Ga", 0.8333, 0.1667, 0.4995], ["N", 0.1667, 0.6667, 0.4855], ["N", 0.3333, 1.0, 0.4855], ["N", 0.1667, 0.1667, 0.4855], ["N", 0.3333, 0.5, 0.4855], ["N", 0.5, 0.8333, 0.4855], ["N", 0.5, 0.3333, 0.4855], ["N", 0.6667, 0.6667, 0.4855], ["N", 0.8333, 1.0, 0.4855], ["N", 0.6667, 0.1667, 0.4855], ["N", 0.8333, 0.5, 0.4855], ["N", 0.0, 0.8333, 0.4855], ["N", 1.0, 0.3333, 0.4855], ["Ga", 0.1667, 0.6667, 0.4427], ["Ga", 0.3333, 1.0, 0.4427], ["Ga", 0.1667, 0.1667, 0.4427], ["Ga", 0.3333, 0.5, 0.4427], ["Ga", 0.5, 0.8333, 0.4427], ["Ga", 0.5, 0.3333, 0.4427], ["Ga", 0.6667, 0.6667, 0.4427], ["Ga", 0.8333, 1.0, 0.4427], ["Ga", 0.6667, 0.1667, 0.4427], ["Ga", 0.8333, 0.5, 0.4427], ["Ga", 0.0, 0.8333, 0.4427], ["Ga", 1.0, 0.3333, 0.4427], ["N", 0.0, 0.5, 0.4287], ["N", 0.1667, 0.8333, 0.4287], ["N", 0.0, 0.0, 0.4287], ["N", 0.1667, 0.3333, 0.4287], ["N", 0.3333, 0.6667, 0.4287], ["N", 0.3333, 0.1667, 0.4287], ["N", 0.5, 0.5, 0.4287], ["N", 0.6667, 0.8333, 0.4287], ["N", 0.5, 0.0, 0.4287], ["N", 0.6667, 0.3333, 0.4287], ["N", 0.8333, 0.6667, 0.4287], ["N", 0.8333, 0.1667, 0.4287], ["Ga", 0.0, 0.5, 0.386], ["Ga", 0.1667, 0.8333, 0.386], ["Ga", 0.0, 0.0, 0.386], ["Ga", 0.1667, 0.3333, 0.386], ["Ga", 0.3333, 0.6667, 0.386], ["Ga", 0.3333, 0.1667, 0.386], ["Ga", 0.5, 0.5, 0.386], ["Ga", 0.6667, 0.8333, 0.386], ["Ga", 0.5, 0.0, 0.386], ["Ga", 0.6667, 0.3333, 0.386], ["Ga", 0.8333, 0.6667, 0.386], ["Ga", 0.8333, 0.1667, 0.386], ["N", 0.1667, 0.6667, 0.372], ["N", 0.3333, 1.0, 0.372], ["N", 0.1667, 0.1667, 0.372], ["N", 0.3333, 0.5, 0.372], ["N", 0.5, 0.8333, 0.372], ["N", 0.5, 0.3333, 0.372], ["N", 0.6667, 0.6667, 0.372], ["N", 0.8333, 1.0, 0.372], ["N", 0.6667, 0.1667, 0.372], ["N", 0.8333, 0.5, 0.372], ["N", 0.0, 0.8333, 0.372], ["N", 1.0, 0.3333, 0.372], ["H", 0.3333, 1.0, 0.3497], ["H", 0.1667, 0.1667, 0.3497], ["H", 0.3333, 0.5, 0.3497], ["H", 0.5, 0.8333, 0.3497], ["H", 0.6667, 0.6667, 0.3497], ["H", 0.6667, 0.1667, 0.3497], ["H", 0.8333, 0.5, 0.3497], ["H", 0.0, 0.8333, 0.3497], ["H", 1.0, 0.3333, 0.3497], ["Ga", 0.9993, 0.501, 0.0008], ["Ga", 0.1688, 0.8345, 0.9971], ["Ga", 0.0045, 0.0026, 0.9998], ["Ga", 0.1704, 0.3363, 0.0009], ["Ga", 0.3339, 0.6675, 0.0016], ["Ga", 0.332, 0.1666, 0.9991], ["Ga", 0.5024, 0.5009, 0.0032], ["Ga", 0.6685, 0.8349, 0.0012], ["Ga", 0.4981, 0.9993, 0.9971], ["Ga", 0.6669, 0.335, 0.0003], ["Ga", 0.8351, 0.6689, 0.0011], ["Ga", 0.8334, 0.169, 0.9996], ["N", 0.1668, 0.669, 0.0135], ["N", 0.3344, 0.0, 0.0131], ["N", 0.1682, 0.1686, 0.0146], ["N", 0.3334, 0.5021, 0.0154], ["N", 0.5006, 0.8373, 0.014], ["N", 0.5001, 0.3312, 0.0146], ["N", 0.67, 0.6693, 0.0154], ["N", 0.8373, 0.0035, 0.0133], ["N", 0.6651, 0.1651, 0.0128], ["N", 0.8315, 0.5005, 0.0145], ["N", 0.0046, 0.8365, 0.0134], ["N", 0.0013, 0.3337, 0.014], ["Ga", 0.1665, 0.6678, 0.0563], ["Ga", 0.3337, 0.9998, 0.0557], ["Ga", 0.1672, 0.1668, 0.0567], ["Ga", 0.3327, 0.5001, 0.0574], ["Ga", 0.5001, 0.8348, 0.0565], ["Ga", 0.4997, 0.332, 0.0569], ["Ga", 0.6676, 0.6673, 0.0573], ["Ga", 0.8345, 0.0009, 0.0563], ["Ga", 0.6657, 0.1657, 0.056], ["Ga", 0.8326, 0.4999, 0.0569], ["Ga", 0.0016, 0.8342, 0.0562], ["Ga", 0.0002, 0.3332, 0.0566], ["N", 0.0, 0.5, 0.0707], ["N", 0.1667, 0.8333, 0.0707], ["N", 0.0, 0.0, 0.0707], ["N", 0.1667, 0.3333, 0.0707], ["N", 0.3333, 0.6667, 0.0707], ["N", 0.3333, 0.1667, 0.0707], ["N", 0.5, 0.5, 0.0707], ["N", 0.6667, 0.8333, 0.0707], ["N", 0.5, 0.0, 0.0707], ["N", 0.6667, 0.3333, 0.0707], ["N", 0.8333, 0.6667, 0.0707], ["N", 0.8333, 0.1667, 0.0707], ["Ga", 0.0, 0.5, 0.1135], ["Ga", 0.1667, 0.8333, 0.1135], ["Ga", 0.0, 0.0, 0.1135], ["Ga", 0.1667, 0.3333, 0.1135], ["Ga", 0.3333, 0.6667, 0.1135], ["Ga", 0.3333, 0.1667, 0.1135], ["Ga", 0.5, 0.5, 0.1135], ["Ga", 0.6667, 0.8333, 0.1135], ["Ga", 0.5, 0.0, 0.1135], ["Ga", 0.6667, 0.3333, 0.1135], ["Ga", 0.8333, 0.6667, 0.1135], ["Ga", 0.8333, 0.1667, 0.1135], ["N", 0.1667, 0.6667, 0.1275], ["N", 0.3333, 1.0, 0.1275], ["N", 0.1667, 0.1667, 0.1275], ["N", 0.3333, 0.5, 0.1275], ["N", 0.5, 0.8333, 0.1275], ["N", 0.5, 0.3333, 0.1275], ["N", 0.6667, 0.6667, 0.1275], ["N", 0.8333, 1.0, 0.1275], ["N", 0.6667, 0.1667, 0.1275], ["N", 0.8333, 0.5, 0.1275], ["N", 0.0, 0.8333, 0.1275], ["N", 1.0, 0.3333, 0.1275], ["Ga", 0.1667, 0.6667, 0.1702], ["Ga", 0.3333, 1.0, 0.1702], ["Ga", 0.1667, 0.1667, 0.1702], ["Ga", 0.3333, 0.5, 0.1702], ["Ga", 0.5, 0.8333, 0.1702], ["Ga", 0.5, 0.3333, 0.1702], ["Ga", 0.6667, 0.6667, 0.1702], ["Ga", 0.8333, 1.0, 0.1702], ["Ga", 0.6667, 0.1667, 0.1702], ["Ga", 0.8333, 0.5, 0.1702], ["Ga", 0.0, 0.8333, 0.1702], ["Ga", 1.0, 0.3333, 0.1702], ["N", 0.0, 0.5, 0.1842], ["N", 0.1667, 0.8333, 0.1842], ["N", 0.0, 0.0, 0.1842], ["N", 0.1667, 0.3333, 0.1842], ["N", 0.3333, 0.6667, 0.1842], ["N", 0.3333, 0.1667, 0.1842], ["N", 0.5, 0.5, 0.1842], ["N", 0.6667, 0.8333, 0.1842], ["N", 0.5, 0.0, 0.1842], ["N", 0.6667, 0.3333, 0.1842], ["N", 0.8333, 0.6667, 0.1842], ["N", 0.8333, 0.1667, 0.1842], ["Ga", 0.0, 0.5, 0.2269], ["Ga", 0.1667, 0.8333, 0.2269], ["Ga", 0.0, 0.0, 0.2269], ["Ga", 0.1667, 0.3333, 0.2269], ["Ga", 0.3333, 0.6667, 0.2269], ["Ga", 0.3333, 0.1667, 0.2269], ["Ga", 0.5, 0.5, 0.2269], ["Ga", 0.6667, 0.8333, 0.2269], ["Ga", 0.5, 0.0, 0.2269], ["Ga", 0.6667, 0.3333, 0.2269], ["Ga", 0.8333, 0.6667, 0.2269], ["Ga", 0.8333, 0.1667, 0.2269], ["N", 0.1667, 0.6667, 0.2409], ["N", 0.3333, 1.0, 0.2409], ["N", 0.1667, 0.1667, 0.2409], ["N", 0.3333, 0.5, 0.2409], ["N", 0.5, 0.8333, 0.2409], ["N", 0.5, 0.3333, 0.2409], ["N", 0.6667, 0.6667, 0.2409], ["N", 0.8333, 1.0, 0.2409], ["N", 0.6667, 0.1667, 0.2409], ["N", 0.8333, 0.5, 0.2409], ["N", 0.0, 0.8333, 0.2409], ["N", 1.0, 0.3333, 0.2409], ["H", 0.3333, 1.0, 0.2632], ["H", 0.1667, 0.1667, 0.2632], ["H", 0.3333, 0.5, 0.2632], ["H", 0.5, 0.8333, 0.2632], ["H", 0.6667, 0.6667, 0.2632], ["H", 0.6667, 0.1667, 0.2632], ["H", 0.8333, 0.5, 0.2632], ["H", 0.0, 0.8333, 0.2632], ["H", 1.0, 0.3333, 0.2632], ["O", 0.497, 0.0407, 0.6535], ["O", 0.8194, 0.555, 0.8076], ["O", 0.0567, 0.6476, 0.7011], ["Hf", 0.4908, 0.6498, 0.6731], ["N", 0.3256, 0.1671, 0.9574], ["N", 0.6633, 0.1882, 0.9074], ["Ti", 0.1127, 0.1224, 0.673], ["Hf", 0.8472, 0.3756, 0.9325], ["N", 0.3477, 0.6995, 0.7049], ["Ti", 0.7452, 0.913, 0.695], ["Ti", 0.7751, 0.9034, 0.7661], ["N", 0.8501, 0.0372, 0.9076], ["Hf", 0.9273, 0.9597, 0.8778], ["Hf", 0.7515, 0.2004, 0.7929], ["N", 0.1883, 0.8503, 0.9547], ["O", 0.478, 0.7135, 0.8581], ["O", 0.1208, 0.0768, 0.8511], ["Hf", 0.6225, 0.1627, 0.8618], ["Ti", 0.1701, 0.7177, 0.7382], ["Ti", 0.5652, 0.554, 0.7327], ["N", 0.5162, 0.5092, 0.6503], ["O", 0.8151, 0.4792, 0.7495], ["O", 0.9476, 0.1273, 0.6912], ["Hf", 0.4991, 0.1807, 0.9345], ["O", 0.991, 0.8635, 0.9078], ["Hf", 0.0578, 0.9546, 0.7442], ["O", 0.6542, 0.8253, 0.9618], ["N", 0.8676, 0.9278, 0.7308], ["O", 0.3485, 0.806, 0.7606], ["O", 0.3447, 0.6744, 0.9608], ["O", 0.63, 0.9988, 0.7001], ["Ti", 0.228, 0.6449, 0.85], ["O", 0.6243, 0.7211, 0.7089], ["Hf", 0.5441, 0.6006, 0.8794], ["O", 0.8712, 0.0302, 0.8398], ["O", 0.1826, 0.0993, 0.7739], ["O", 0.299, 0.0406, 0.9048], ["O", 0.5181, 0.1835, 0.6997], ["O", 0.3161, 0.9145, 0.7175], ["O", 0.0016, 0.4922, 0.6534], ["O", 0.7127, 0.6595, 0.7591], ["O", 0.3368, 0.3975, 0.8635], ["O", 0.6689, 0.6672, 0.9161], ["O", 0.8491, 0.5337, 0.9112], ["O", 0.4532, 0.3133, 0.9093], ["Ti", 0.6703, 0.0132, 0.9151], ["Ti", 0.6539, 0.1651, 0.6785], ["Hf", 0.3065, 0.1983, 0.8772], ["N", 0.4128, 0.5411, 0.7558], ["O", 0.6298, 0.5175, 0.856], ["O", 0.8483, 0.6857, 0.9613], ["Ti", 0.9298, 0.4805, 0.8253], ["O", 0.665, 0.3414, 0.655], ["Hf", 0.3195, 0.008, 0.6791], ["O", 0.8062, 0.1821, 0.651], ["N", 0.4892, 0.5009, 0.9627], ["O", 0.4856, 0.0018, 0.9546], ["O", 0.8403, 0.1797, 0.9583], ["O", 0.9301, 0.8987, 0.786], ["O", 0.6222, 0.294, 0.7864], ["O", 0.1798, 0.3272, 0.9601], ["Hf", 0.021, 0.081, 0.8096], ["Ti", 0.3533, 0.3617, 0.9402], ["O", 0.0848, 0.6591, 0.8365], ["O", 0.9355, 0.3802, 0.7958], ["Ti", 0.9676, 0.2875, 0.6761], ["O", 0.4287, 0.3925, 0.8077], ["N", 0.3116, 0.6104, 0.8146], ["O", 0.6241, 0.9878, 0.875], ["O", 0.853, 0.6443, 0.6536], ["Hf", 0.3163, 0.3096, 0.7701], ["O", 0.3241, 0.6396, 0.6495], ["Ti", 0.2485, 0.4807, 0.7277], ["O", 0.0127, 0.9819, 0.6508], ["Ti", 0.5276, 0.6658, 0.9427], ["N", 0.0414, 0.7633, 0.7542], ["N", 0.7632, 0.3334, 0.8405], ["O", 0.8244, 0.3172, 0.6956], ["Ti", 0.6463, 0.3137, 0.7455], ["N", 0.1342, 0.4523, 0.8526], ["O", 0.5115, 0.8307, 0.9175], ["Hf", 0.4969, 0.3611, 0.6772], ["O", 0.1093, 0.2774, 0.6511], ["O", 0.0296, 0.0247, 0.9585], ["O", 0.6249, 0.0522, 0.8225], ["O", 0.1676, 0.2271, 0.906], ["O", 0.1552, 0.2881, 0.8023], ["Ti", 0.8589, 0.6344, 0.7701], ["O", 0.4872, 0.3474, 0.7459], ["Hf", 0.441, 0.7069, 0.7806], ["Ti", 0.1888, 0.6293, 0.6771], ["O", 0.6705, 0.4779, 0.705], ["O", 0.4721, 0.2122, 0.8511], ["O", 0.745, 0.7971, 0.8659], ["O", 0.1845, 0.3051, 0.7383], ["O", 0.1579, 0.0314, 0.7041], ["O", 0.6859, 0.1759, 0.7504], ["Hf", 0.6052, 0.3954, 0.8244], ["O", 0.0051, 0.3475, 0.9146], ["O", 0.6628, 0.3194, 0.9591], ["O", 0.4141, 0.4679, 0.7017], ["O", 0.2311, 0.6536, 0.8953], ["N", 0.6727, 0.8378, 0.6582], ["Ti", 0.1695, 0.9881, 0.9378], ["O", 0.8543, 0.0845, 0.7841], ["O", 0.5942, 0.8654, 0.7507], ["N", 0.313, 0.1774, 0.6579], ["O", 0.9761, 0.4897, 0.9619], ["O", 0.1335, 0.4488, 0.6931], ["N", 0.3867, 0.5252, 0.9144], ["Hf", 0.1923, 0.4389, 0.895], ["Ti", 0.4614, 0.8716, 0.7252], ["Hf", 0.8548, 0.5196, 0.6819], ["O", 0.6271, 0.796, 0.8012], ["Hf", 0.3225, 0.7872, 0.9316], ["O", 0.1522, 0.5508, 0.7486], ["Ti", 0.2674, 0.4338, 0.8275], ["Hf", 0.6522, 0.8842, 0.8411], ["O", 0.2116, 0.8294, 0.6555], ["Ti", 0.846, 0.687, 0.9236], ["Hf", 0.9971, 0.1731, 0.9371]]}, "definitions": "The barrier for holes is the channel's valence edge less the insulator's, and that for electrons is the insulator's conduction edge less the channel's. By our own rule, the glass's valence edge passes over one filled level for every 20 anions, which in oxides usually puts it 0.2 to 0.7 eV under the highest, and with nitrogen can put it further. Its conduction edge passes over up to as many empty levels that are spread over fewer than ten atoms.", "run_times": ["r²SCAN and HSE06 on the channel's crystal (4 atoms): 11 s on 16 vCPUs (Intel Xeon).", "melt, quench and vibrations of the glass with PET-MAD, 6 runs (107 atoms): 1,925 to 3,617 s each on 4 vCPUs (AMD EPYC).", "r²SCAN relaxation of the glass in the DFT code, 6 runs (107 atoms): 217 to 420 s each on 16 vCPUs (AMD EPYC).", "levels of the glass in the DFT code, once with HSE06 and twice with dielectric-dependent PBE0, 6 runs (107 atoms): 442 to 1,060 s each on 16 vCPUs (AMD EPYC, Intel Xeon).", "melt and quench of the insulator on the channel with PET-MAD, 10 runs (289 atoms): 718 to 3,308 s each on 16 vCPUs (AMD EPYC, Intel Xeon).", "r²SCAN relaxation of the stack in the DFT code, 10 runs (379 atoms): 534 to 1,065 s each on 16 vCPUs (AMD EPYC, Intel Xeon)."]}